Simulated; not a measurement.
{"formula": "C20H16N4O4", "space_group": "P-1", "property": "orbital make-up of the electronic states", "method": {"name": "r²SCAN+rVV10, with Löwdin's projections of the states", "program": "our DFT code", "known_error": "In our tests on 61 crystals, our DFT code and VASP agreed within 0.05 eV on a centre and 1 point on a share nine times in ten, but another choice of orbitals often changes a share by 10 to 60% of itself, and typically moves a centre by 0.1 eV, or by 0.3 for an early metal's d and 0.7 for a metal's p."}, "notes": ["Our DFT code projects the states on free atoms' orbitals, made orthogonal by Löwdin's method, and our own script averages over energy, so counts and shares are approximate.", "A shell's centre is the mean energy of the middle 80% of its filled states, over all its element's atoms, and its marks are the means around their 10% and 90% points. Its count includes its share of the bonds, so a formally empty shell has one too.", "Energies are from the valence-band top, and states are counted down to −12 eV. A shell may have gaps between its marks, so its centre is a mean and needn't be a level. Weight in a distant band can pull a mark far out, and the centre too.", "The shares of the highest filled and the lowest empty state are means over any states that are degenerate with them. Those within 0.3 eV can differ, since a flatter band nearby can outweigh that state.", "The rest of the states lies in shells that aren't named, such as most elements' outer s, or in no orbital, as between the atoms."], "caution": "Some of these results are doubtful; see the notes after them.", "structure": {"cell": {"a": 3.72, "b": 8.952, "c": 12.06, "alpha": 87.01, "beta": 81.76, "gamma": 79.51}, "sites": [["C", "2i", 0.0189, 0.4177, 0.4031], ["C", "2i", 0.0796, 0.6457, 0.4912], ["C", "2i", 0.0964, 0.565, 0.395], ["C", "2i", 0.1753, 0.1966, 0.2827], ["C", "2i", 0.2763, 0.9985, 0.1521], ["C", "2i", 0.3776, 0.0964, 0.355], ["C", "2i", 0.3738, 0.6126, 0.9928], ["C", "2i", 0.4199, 0.478, 0.9244], ["C", "2i", 0.4775, 0.0501, 0.6769], ["C", "2i", 0.4719, 0.8972, 0.2201], ["H", "2i", 0.0164, 0.7912, 0.8773], ["H", "2i", 0.0904, 0.5886, 0.7608], ["H", "2i", 0.1544, 0.7577, 0.4839], ["H", "2i", 0.1814, 0.6128, 0.313], ["H", "2i", 0.2221, 0.9677, 0.0713], ["H", "2i", 0.3143, 0.1256, 0.6224], ["H", "2i", 0.4183, 0.2181, 0.8062], ["H", "2i", 0.4257, 0.1384, 0.433], ["O", "2i", 0.2188, 0.7481, 0.9818], ["O", "2i", 0.3204, 0.4545, 0.833], ["N", "2i", 0.0247, 0.3422, 0.3031], ["N", "2i", 0.1353, 0.1419, 0.1831]], "relaxed_in": "r²SCAN+rVV10", "starting_structure": "a measured one from the Crystallography Open Database"}, "values": {"filled_shells": {"C 2p": {"electrons_per_atom": 2.5, "centre_eV": -6.05, "lower_mark_eV": -9.8, "upper_mark_eV": -2.3}, "H 1s": {"electrons_per_atom": 0.6, "centre_eV": -7.35, "lower_mark_eV": -10.5, "upper_mark_eV": -4.8}, "O 2p": {"electrons_per_atom": 4.7, "centre_eV": -4.18, "lower_mark_eV": -8.0, "upper_mark_eV": -0.7}, "N 2p": {"electrons_per_atom": 3.3, "centre_eV": -6.68, "lower_mark_eV": -10.5, "upper_mark_eV": -2.0}}, "shares_within_0.3_eV_of_the_valence_band_top_percent": {"O 2p": 64, "C 2p": 26, "N 2p": 4, "H 1s": 2, "the rest": 4}, "shares_within_0.3_eV_of_the_conduction_band_bottom_percent": {"C 2p": 74, "N 2p": 20, "H 1s": 1, "the rest": 5}, "shares_of_the_highest_filled_state_percent": {"O 2p": 65, "C 2p": 26, "N 2p": 4, "H 1s": 1, "the rest": 4}, "shares_of_the_lowest_empty_state_percent": {"C 2p": 74, "N 2p": 21, "the rest": 5}}, "ground_state": {"method": "r²SCAN+rVV10", "program": "our DFT code", "energy_above_hull_meV_per_atom": 234, "magnetic_order": "none"}, "notes_on_the_results": {"notes": ["What a shell has below the lowest energy that is counted, as in the 2s bands of N, O and F, is left out, so its count can be short. That limit may run through a band here, so the marks and centres of H 1s and N 2p may depend on it.", "The remaining notes are on the crystal's structure and ground state.", "In our tests on crystals of molecules, so narrow a gap in r²SCAN+rVV10 was typically 25 to 40% narrower than HSE06's, which may itself be too narrow."]}, "run_times": {"this_property": ["Our DFT code, r²SCAN+rVV10 single point with density of states (44 atoms, 63 k-points, 525-point k-mesh for the density of states): 85 s on 16 vCPUs (AMD EPYC)."]}}